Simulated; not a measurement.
{"formula": "MgCd2O3", "space_group": "Cmc2_1", "property": "Seebeck coefficient against doping and temperature", "of": {"carriers": "electrons"}, "method": {"name": "Boltzmann equation at a constant relaxation time, on HSE06's bands with spin–orbit coupling, as our own script fitted them to its levels and r²SCAN's", "program": "The DFT code and BoltzTraP2 26.3.1"}, "notes": ["BoltzTraP2 interpolated the bands from 109 k-points that symmetry leaves distinct, and misses further points near the edges by about 1 meV.", "Each mass is that of one parabolic band with as many electrons and the same conductivity or Seebeck coefficient.", "The values without an axis are for grains of all orientations side by side.", "While one sign of carrier conducts, the coefficient depends on how the relaxation time changes with energy, and not on its length. The second set of values has scattering in proportion to the density of states, which in doped crystals missed measurements by more, nearly always falling short, and sometimes had the wrong sign.", "The highest power factor is sought among the dopings of 10¹⁷ to 10²¹ per cm³ that give the coefficient the carriers' own sign, and leave the Fermi level within 0.5 eV of the gap.", "Doping only moves the Fermi level in the static crystal's bands, which is crude at 10²¹ per cm³. Phonon drag and polarons are left out, and whether the crystal can be so doped or so heated isn't calculated.", "The remaining notes are on the crystal's structure and ground state.", "The gap of an oxide of Zn, Cd, In or tetravalent Sn in r²SCAN is often half the real one."], "caution": "Some of these results are doubtful; see the notes after them.", "values": {"net_doping_per_cm3": [1e+18, 1e+19, 1e+20, 1e+21], "seebeck_coefficient_microvolt_per_K": {"300 K": [-328, -147, -40, null], "600 K": [-418, -227, -79, null], "900 K": [-473, -279, -112, null]}, "seebeck_coefficient_with_scattering_by_density_of_states_microvolt_per_K": {"300 K": [-278, -108, -22, null], "600 K": [-367, -180, -46, null], "900 K": [-420, -227, -70, null]}, "seebeck_coefficient_by_axis_microvolt_per_K": {"a": {"300 K": [-327, -147, -40, null], "600 K": [-418, -226, -78, null], "900 K": [-472, -278, -112, null]}, "b": {"300 K": [-328, -147, -40, null], "600 K": [-418, -227, -78, null], "900 K": [-473, -278, -112, null]}, "c": {"300 K": [-328, -148, -41, null], "600 K": [-419, -228, -79, null], "900 K": [-474, -280, -113, null]}}, "conductivity_over_relaxation_time_1e18_per_ohm_m_s": {"300 K": [0.1, 0.98, 8.7, null], "600 K": [0.096, 0.94, 8.6, null], "900 K": [0.092, 0.91, 8.4, null]}, "conductivity_over_relaxation_time_by_axis_1e18_per_ohm_m_s": {"a": {"300 K": [0.1, 1.0, 8.9, null], "600 K": [0.098, 0.96, 8.7, null], "900 K": [0.093, 0.92, 8.5, null]}, "b": {"300 K": [0.1, 1.0, 8.9, null], "600 K": [0.097, 0.96, 8.7, null], "900 K": [0.093, 0.92, 8.5, null]}, "c": {"300 K": [0.096, 0.94, 8.5, null], "600 K": [0.092, 0.91, 8.3, null], "900 K": [0.089, 0.88, 8.2, null]}}, "fermi_level_above_the_conduction_band_bottom_eV": {"300 K": [-0.03, 0.05, 0.26, null], "600 K": [-0.12, 0.01, 0.25, null], "900 K": [-0.23, -0.04, 0.24, null]}, "conductivity_mass_in_electron_masses": {"300 K": [0.28, 0.29, 0.32, null], "600 K": [0.29, 0.3, 0.33, null], "900 K": [0.31, 0.31, 0.34, null]}, "seebeck_mass_in_electron_masses": {"300 K": [0.27, 0.28, 0.29, null], "600 K": [0.28, 0.28, 0.29, null], "900 K": [0.28, 0.29, 0.3, null]}, "highest_power_factor_over_relaxation_time_1e10_W_per_m_K2_s": {"300 K": 2.1, "600 K": 5.9, "900 K": 11}, "doping_at_that_power_factor_per_cm3": {"300 K": 1e+19, "600 K": 4e+19, "900 K": 7e+19}, "seebeck_coefficient_at_that_power_factor_microvolt_per_K": {"300 K": -134, "600 K": -133, "900 K": -135}, "gap_of_these_bands_eV": 2.27}, "structure": {"cell": {"a": 10.557, "b": 6.084, "c": 5.445}, "sites": [["Mg", "4a", 0, 0.1609, 0], ["Cd", "8b", 0.1628, 0.3277, 0.4904], ["O", "4a", 0, 0.1365, 0.3602], ["O", "8b", 0.1534, 0.3209, 0.9004]], "relaxed_in": "r²SCAN", "starting_structure": "a calculated one from the Alexandria database"}, "ground_state": {"method": "r²SCAN", "program": "dft", "energy_above_hull_meV_per_atom": 85, "magnetic_order": "none"}, "notes_on_the_results": {"notes": ["The bands are r²SCAN's, corrected by a fit to HSE06's own levels at 38 k-points. Near the edges the fit misses a point that is left out of it by about 4 meV, on average.", "The bands have a gap of 2.27 eV, against a gap of 1.29 eV in r²SCAN with spin–orbit coupling.", "Within 0.3 eV of their bottom, the conduction bands have minima at Γ (one valley).", "A null Seebeck coefficient at one doping is where the Fermi level would lie over 0.5 eV beyond the gap, which wasn't calculated."], "on_the_method": {"known_error": "In our only tests with gaps over 1 eV in r²SCAN, on three oxides and TiCoSb, whose gaps reach 2.2 eV, it fell short of all 14 measured coefficients, typically by a third."}}, "run_times": {"this_property": ["r²SCAN+SOC single point with band energies, 4 runs (12 atoms, 72 k-points): from 15 s (bands at 8 k-points) to 26 s (bands at 60 k-points) on 16 vCPUs (AMD EPYC), summing to 81 s.", "Gaussian-process model of a hybrid's correction to the bands, 3 runs: 1 to 2 s each on 4 vCPUs (Intel Xeon), summing to 4 s.", "HSE06+SOC single point with band energies, 2 runs (12 atoms, 3×3×3 k-mesh, light settings): 3.0 min (bands at 12 k-points) and 3.4 min (bands at 18 k-points) on 16 vCPUs (AMD EPYC).", "BoltzTraP2, band interpolation and Boltzmann transport (12 atoms, 26 bands, 109 irreducible k-points): 9 s on 4 vCPUs (Intel Xeon).", "BoltzTraP2, band interpolation and search for valleys (12 atoms, 26 bands, 109 irreducible k-points): 3 s on 4 vCPUs (Intel Xeon).", "Together these used 2.1 vCPU-hours."]}}